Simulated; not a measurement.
{"formula": "Bi2SiO5", "space_group": "Pnma", "property": "point defect", "of": {"defect": "O vacancy", "site_is_one_of": [["O", "4c", 0.0049, 0.25, 0.3971], ["O", "4c", 0.0757, 0.25, 0.8016], ["O", "4c", 0.2492, 0.25, -0.003], ["O", "4c", 0.2647, 0.25, 0.359], ["O", "4c", 0.3243, 0.25, 0.7414]]}, "method": {"name": "r²SCAN supercell at one k-point, searched from several starting structures in PBEsol, corrected for its size, and set against HSE06's band edges", "program": "VASP 6.6.1, with our DFT code for the band edges and the permittivity, and pydefect 0.10.1 for the correction", "known_error": "Seven anion vacancies' levels were 0.6 eV from measured ones on average; formation energies were 0.5 eV off for Schottky and Frenkel pairs, nearly all in halides, and a like calculation of neutral oxygen vacancies was 0.8 eV off."}, "notes": ["The band edges are HSE06's, by our DFT code, 3.8 eV apart. Aligned by the mean electrostatic potential, HSE06's valence-band top lies 0.60 eV below r²SCAN's, and its conduction-band bottom 0.24 eV above r²SCAN's, whose gap is 2.93 eV with the supercell's settings. These values leave out spin–orbit coupling, which narrows the ground state's gap by 0.33 eV. Unless it is said below, a deep level stays put while those edges move, so its depth changes by that edge's shift.", "The remaining notes are on the crystal's structure and ground state.", "With spin–orbit coupling a gap in r²SCAN is usually too narrow, so it needn't be nearer the real one than the gap without."], "caution": "Some of these results are doubtful; see the notes after them.", "values": {"stable_charges": null, "transition_levels": null, "formation_energy_with_fermi_level_at_valence_band_top_eV": null, "formation_energy_with_fermi_level_in_mid_gap_eV": null}, "structure": {"cell": {"a": 10.914, "b": 3.851, "c": 10.953}, "sites": [["Bi", "4c", 0.0578, 0.25, 0.2118], ["Bi", "4c", 0.1482, 0.25, 0.5381], ["Si", "4c", 0.2168, 0.25, 0.8484], ["O", "4c", 0.0049, 0.25, 0.3971], ["O", "4c", 0.0757, 0.25, 0.8016], ["O", "4c", 0.2492, 0.25, -0.003], ["O", "4c", 0.2647, 0.25, 0.359], ["O", "4c", 0.3243, 0.25, 0.7414]], "relaxed_in": "r²SCAN", "starting_structure": "a calculated one from the Materials Project"}, "ground_state": {"method": "r²SCAN", "program": "our DFT code", "energy_above_hull_meV_per_atom": 115, "magnetic_order": "none"}, "notes_on_the_results": {"notes": ["By its imaginary polar vibration the perfect crystal would distort at 0 K, and these numbers are for the undistorted form.", "Charges from +2 to −2 were calculated, in a supercell of 96 atoms whose images lie 10.9 Å apart. There, at one mean-value k-point, away from Γ, VASP relaxed 13 defect structures with PBEsol, and then, with r²SCAN, the best at each charge that the defect held. A relaxation stops, often at its first step in the second functional, once it is predicted to gain under 4 meV more in the first or 8 meV in the second, and that gain is counted. One that runs out of steps may have up to 50 meV left. The size correction (after Kumagai and Oba) uses a static permittivity taken as 13 to over 200 by axis. In our DFT code's perturbation theory with r²SCAN a polar vibration is imaginary, at 312i cm⁻¹, so the crystal has no static permittivity of its own, and that vibration is taken as real and very soft. Of the five sites that O has, only three were calculated.", "In our DFT code's perturbation theory with r²SCAN a polar vibration at Γ is imaginary, at 312i cm⁻¹, so the crystal would distort, unless zero-point motion or heat holds it. The numbers below are for its undistorted form, and may include some of that distortion's gain. Any correction for the cell's size uses a stand-in for its permittivity. So they are printed only as calculated, and, whatever is said below, none counts as a value.", "The defect's levels aren't settled, since at a charge of +2, 0 and −1 the whole cell rearranged. Started from the same rearrangement, the perfect supercell falls by 2.37 eV in PBEsol, so at the search's rough settings the crystal itself isn't stable.", "The study goes on without counting those runs of the defect, so none of the numbers below is settled. That leaves no calculated state at a charge of +2, 0 and −1, though one there may be stable. It may lie far lower, so any formation energy below may be far too high, and any charge beyond those that were calculated is a guess. Started from the distortion around one of the defect's states, the perfect supercell falls by 2.58 eV in PBEsol, and each state's energy may hold a gain of that kind. As the Fermi level rises through the gap, the defect's charge goes from +1 to 0. (+1/0) isn't settled: at a charge of 0, a state that holds its electron may be missing. It isn't known whether the defect can turn negative.", "At a charge of +1, with one unpaired electron and 50% of the atoms' spin on one Bi, its 2 nearest Bi (at first 2.11 to 2.20 Å away) move by up to 0.2 Å outwards.", "Formation energy, not settled: −1.79 eV with the Fermi level in mid-gap (−3.68 eV at the valence-band top and 0.09 eV or less at the conduction-band bottom), under the conditions of growth that favour the defect most, with a chemical potential, counted from the element at 0 K, of −2.17 eV for O, in equilibrium with elemental Bi, solid Bi₄Si₃O₁₂ from the Materials Project and solid Bi₁₂SiO₂₀ from the Materials Project. Under the conditions that favour it least, it costs 1.07 eV more. Where the energy is below zero, the defect would form until it had moved the Fermi level. These energies put the crystal 115 meV per atom above its competing phases of other formulas, so it is taken as level with them, which narrows the chemical potentials' range or fixes them.", "At a charge of +2, −1 and −2 at least one starting structure didn't settle, or rearranged the whole cell, and is left out. It didn't settle on every site, so a lower one may have been missed.", "These further numbers aren't settled. States at a charge of +2, 0 and −1 aren't counted, since the whole cell rearranged. If they are counted, then by r²SCAN's own states, at +2, +1, 0 and −1, the metastable (+1/0) lies 1.54 eV above the valence-band top, (+2/0) lies 1.22 eV below the conduction-band bottom and (0/−1) lies 0.60 eV below the conduction-band bottom. A rearranged cell's energy may include the 2.37 eV that the perfect supercell gains too. The formation energy in mid-gap is then −3.47 eV, under the conditions of growth that favour the defect most.", "The remaining notes are on the crystal's structure and ground state.", "Another structure of this formula, one from the Materials Project in space group Cmc2_1, lies 104 meV per atom below the crystal.", "Without spin–orbit coupling, a wide gap in r²SCAN of an oxide of Bi is typically within about 10% of the measured edge of absorption."]}, "run_times": {"this_property": ["Our DFT code, r²SCAN single point (32 atoms, 24 k-points): 17 s on 4 vCPUs (AMD EPYC).", "Our DFT code, r²SCAN single point (32 atoms, 90 k-points): 14 s on 16 vCPUs (AMD EPYC).", "Our DFT code, HSE06 single point (32 atoms, 32 k-points): 81 s on 32 vCPUs (Intel Xeon).", "Our DFT code, r²SCAN single point with band energies (32 atoms, 48 k-points, bands at 4 k-points): 17 s on 16 vCPUs (Intel Xeon).", "Our DFT code, r²SCAN DFPT Γ-point phonons, permittivity and Born charges with their ground state (32 atoms, 24 k-points, further k-points of its own for the field's response): 2.0 min on 16 vCPUs (Intel Xeon).", "pydefect, finite-size charge corrections, 13 runs: 3 to 6 s each on 4 vCPUs, summing to 56 s.", "Its runs, timed or not, include those on the perfect crystal, and any on an element, but not those behind its hull of competing phases."]}}